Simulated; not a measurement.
{"formula": "LaMgPd4Ga2", "space_group": "R-3m", "property": "optical response and colour of a metal", "method": {"name": "r²SCAN", "program": "dft", "known_error": "In our tests on 21 metals, its reflectance near 633 nm missed the measured one by 4 percentage points in the median, but by 19 to 28 in copper, TiN and AuAl₂, and in an earlier test by 38 in VN."}, "notes": ["The spectrum is that of independent particles, without local fields or spin–orbit coupling. The free electrons' damping isn't calculated, but taken as 0.1 eV. The transitions between bands are smeared by 0.1 eV, and their lifetimes, which would smooth peaks and dips, are left out.", "A reflectance is a flat surface's at normal incidence, and the colour is that of its mirror reflection in daylight. They and ε are means over polarisations. The film is free-standing and has that mean ε, and the sunlight is AM1.5G. The sphere is far smaller than the wavelength, and a value for a range is a mean over photon energy.", "r²SCAN misplaces the f levels of La, so the transitions from or to them are unreliable.", "The lowest plasmon is taken as the first energy at which ε₁ rises through zero with an ε₂ under 2, or under 5 if that zero is sharp. The strongest peak of energy loss can lie far higher. Over 8 eV ε₁ often grazes zero, so the plasmon can be many eV wide, and another zero could have counted. Its energy hasn't been tested against measurement."], "structure": {"cell": {"a": 4.325, "c": 26.448}, "sites": [["La", "3a", 0, 0, 0], ["Mg", "3b", 0, 0, 0.5], ["Pd", "6c", 0, 0, 0.1317], ["Pd", "6c", 0, 0, 0.4032], ["Ga", "6c", 0, 0, 0.2366]], "relaxed_in": "r²SCAN", "starting_structure": "a calculated one from the Alexandria database"}, "values": {"unscreened_plasma_energy_of_free_electrons_eV": 5.11, "least_unscreened_plasma_energy_over_polarisations_eV": 3.88, "polarisation_of_plasmon_and_onset": "across c", "lowest_plasmon_eV": 11.48, "interband_onset_eV": null, "reflectance_percent": {"450 nm": 44, "550 nm": 58, "633 nm": 66, "650 nm": 69}, "permittivity_at_633_nm": {"ε1": -8.7, "ε2": 9.0}, "interband_ε2": {"0.5 eV": 105, "0.75 eV": 53, "1 eV": 42, "1.25 eV": 28, "1.5 eV": 15, "2 eV": 8.8, "3 eV": 7.4, "5 eV": 6.2}, "plasmonic_quality_−ε1/ε2_at_633_nm": 0.96, "colour_CIELAB": {"L*": 81, "a*": 2, "b*": 13, "C*": 14}, "sunlight_absorbed_by_an_opaque_piece_percent": 31, "daylight_through_a_10_nm_film_percent": 42, "width_of_hyperbolic_range_eV": 0.0, "absorption_of_a_small_sphere_in_water_um2_per_um3": {"400 to 700 nm": 30, "700 to 1350 nm": 3.4}, "mean_interband_ε2_from_800_to_2500_nm": 43}, "ground_state": {"method": "r²SCAN", "program": "dft", "energy_above_hull_meV_per_atom": 51, "magnetic_order": "none"}, "notes_on_the_results": {"notes": ["The free electrons' plasma energy is 5.11 eV (5.6 across c and 3.9 along c). The plasmon is given for light polarised across c, where the crystal conducts best. That polarisation's ε₁ first rises through zero at 7.05 eV, but with an ε₂ of 3.4 that is too damped to count as a plasmon. With such a loss a zero counts only if its width is under a fifth of its energy, and this one's width is 3.21 eV. The lowest zero that is sharp, or has little loss, is the plasmon at 11.48 eV.", "For light polarised across c, the ε₂ of the transitions between bands is already over 1 at 0.3 eV, the lowest energy that is looked at, so no onset is given. A clear window, in which it stays under 1 just above the plasmon, is looked for only where the plasmon lies under 5 eV.", "The absorption of a small sphere of it in water has no strong, clear peak between 0.5 and 5 eV, but rises to 74 μm² per μm³ by 5 eV. The sphere's plasmon needs ε₁ near −3.5 and a small ε₂.", "From 3.68 eV to 4.72 eV, ε₁ is negative for one polarisation and positive for another, and that is the widest of several such stretches. But to count as hyperbolic it has to be larger in size than ε₂ in both, and no such range is 0.05 eV wide. Within that stretch it comes nearest at 4.55 eV, where ε is −0.78 + 7.1i across c and 0.82 + 7.6i along c."]}, "run_times": {"this_property": ["r²SCAN single point with independent-particle optics (8 atoms, 400 k-points, 136 bands, k·p interpolation between the k-points): 84 s on 4 vCPUs (AMD EPYC)."]}}